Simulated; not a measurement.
{"formula": "AuScSnTe3", "space_group": "P2_1/m", "property": "spin–orbit splittings at the band edges", "method": {"name": "r²SCAN with spin–orbit coupling", "program": "dft", "known_error": "In our tests on 11 semiconductors with no atom heavier than tellurium, r²SCAN's split-off energies were typically 5% under the measured ones (in Carrier and Wei, arXiv:cond-mat/0403409), while its gaps are usually too narrow, and its spin splittings have had only one test against measurement (Sakano et al., arXiv:1205.3005)."}, "notes": ["The bands, and so the gap, were made self-consistent with spin–orbit coupling, with no atom moved.", "The crystal has an inversion, which with time reversal keeps every level twofold, so no band's spins are split.", "Coordinates of k are in the reciprocal axes of the conventional cell.", "The remaining notes are on the crystal's structure and ground state.", "Without spin–orbit coupling, a narrow gap in r²SCAN+rVV10 of a compound of Sb, Te, Hg or Tl can be too wide as well as too narrow."], "values": {"r²SCAN_gap_without_the_coupling_eV": 0.37, "r²SCAN_gap_with_the_coupling_eV": 0.29, "valence_top_at": "near k = (0.21, 0, −0.48)", "conduction_bottom_at": "Γ", "valence_spin_splitting_meV": 0, "valence_spin_splitting_coefficient_α_eV_Å": 0, "conduction_spin_splitting_meV": 0, "conduction_spin_splitting_coefficient_α_eV_Å": 0}, "structure": {"cell": {"a": 8.104, "b": 4.185, "c": 10.332, "beta": 107.69}, "sites": [["Au", "2e", 0.1063, 0.25, 0.0992], ["Sc", "2e", 0.7151, 0.25, 0.6807], ["Sn", "2e", 0.3014, 0.25, 0.7866], ["Te", "2e", 0.0484, 0.25, 0.343], ["Te", "2e", 0.5667, 0.25, 0.3783], ["Te", "2e", 0.7021, 0.25, 0.9649]], "relaxed_in": "r²SCAN+rVV10", "starting_structure": "a calculated one from the Alexandria database"}, "ground_state": {"method": "r²SCAN+rVV10", "program": "dft", "energy_above_hull_meV_per_atom": 72, "magnetic_order": "none"}, "notes_on_the_results": {"notes": ["Without the coupling, neither edge is a threefold level that lies clear of the other bands, so no split-off energy is given."]}, "run_times": {"this_property": ["r²SCAN single point, 2 runs (12 atoms): 12 s (30 k-points) and 28 s (120 k-points) on 4 vCPUs (AMD EPYC).", "r²SCAN single point with band energies (12 atoms, 60 k-points, bands at 137 k-points): 14 s on 16 vCPUs (AMD EPYC).", "r²SCAN single point with band energies, 2 runs (12 atoms, 60 k-points): 19 s (bands at 11 k-points) and 28 s (bands at 33 k-points) on 4 vCPUs (AMD EPYC).", "r²SCAN+SOC single point with band energies (12 atoms, 48 k-points, with a search for the band edges over many further k-points): 22 s on 16 vCPUs (AMD EPYC).", "Together these used 15 vCPU-minutes."]}}